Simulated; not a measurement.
{"formula": "Sr2Ca6Ru", "space_group": "Fm-3m", "property": "relaxed structure and formation energy", "method": {"name": "r²SCAN", "program": "dft", "known_error": "On alloys and other crystals with few anions or none in our tests, it missed measured formation enthalpies by 0.05 eV per atom and volumes by 1.5% on average. Its competing phases and elements may have used any of our builds. Put on one zero, their energies agreed within 0.13 meV per atom in nine of ten, but about one magnetic run in fifty ended in another state."}, "notes": ["A learned potential took the relaxation's first steps, and DFT finished it. No distortion of lower symmetry was looked for, except any that an order of spins or orbitals brings, so the crystal may be unstable against one.", "The hull is built from a list of measured and predicted phases of these elements, in the same method. Most of those were relaxed by a learned potential and then loosely by DFT, which in a few left the potential's cell as it was.", "In our tests the cohesive energies of 22 transition metals missed by 0.4 eV per atom on average, and a compound carries its elements' errors in proportion.", "The states at the Fermi level are averaged over about 0.1 eV.", "The formation energy is relative to fcc Sr (ferromagnetic in r²SCAN, unlike the real metal; the moments lower that metal by about 8 meV per Sr atom), fcc Ca and hcp Ru.", "Our list of phases has no other structure of this formula, so none was compared.", "The calculation leaves out spin–orbit coupling, which is strong on Ru, and can change or remove the moments, and with them the order and any gap.", "r²SCAN can give a metal moments that are too large, or that the real one lacks, and can choose the wrong order."], "caution": "Some of these results are doubtful; see the notes after them.", "values": {"formation_energy_eV_per_atom": 0.039, "energy_above_hull_meV_per_atom": 42, "cohesive_energy_eV_per_atom": 2.45, "band_gap_eV": 0.0, "states_at_fermi_level_per_eV_per_atom": 0.76, "unenhanced_sommerfeld_coefficient_mJ_per_K2_per_mol_of_atoms": 1.79, "density_g_per_cm3": 2.29, "volume_Å3_per_atom": 41.61, "magnetic_order": "ferromagnetic", "kind_of_order_is_decided_in_this_method": false, "net_moment_μB_per_formula_unit": 1.19, "dimensions_of_bonding": 3, "is_polar": false, "nearest_neighbours_Å": {"Ca–Ru": 2.75, "Sr–Ca": 4.05}, "neighbours": {"Sr": "12 Ca at 4.05 Å [cuboctahedron]", "Ca": "1 Ru at 2.75 Å, 4 Ca at 3.89 Å and 4 Sr at 4.05 Å", "Ru": "6 Ca at 2.75 Å [octahedron]"}, "lowest_mixture_of_other_formulas": [{"formula": "Ca", "share_of_atoms": 0.556}, {"formula": "Sr2Ca", "space_group": "P-3m1", "share_of_atoms": 0.333, "formation_energy_eV_per_atom": -0.01, "structure_is_from": "our own calculations"}, {"formula": "Ru", "share_of_atoms": 0.111}], "energy_above_that_mixture_meV_per_atom": 42}, "structure": {"cell": {"a": 11.442}, "sites": [["Sr", "8c", 0.25, 0.25, 0.25], ["Ca", "24e", 0.2404, 0, 0], ["Ru", "4a", 0, 0, 0]], "relaxed_in": "r²SCAN", "before_relaxation": {"source": "a calculated one from the Alexandria database", "space_group": "Fm-3m", "cell": {"a": 11.36}, "sites": [["Sr", "8c", 0.25, 0.25, 0.25], ["Ca", "24e", 0.2427, 0, 0], ["Ru", "4a", 0, 0, 0]]}}, "notes_on_the_results": {"notes": ["The magnetic order is undecided, since a rougher run with opposed spins, which are slight within the atomic spheres, ended near or below parallel spins and wasn't followed up."]}, "run_times": {"relaxation_and_ground_state": ["The learned potential PET-MAD, first guess at the structure, which DFT may not use (9 atoms): 13 s on 4 vCPUs (AMD EPYC).", "r²SCAN single point, 6 runs (9 atoms): from 7 s (5×5×5 k-mesh, light settings) to 32 s (108 k-points, spin-polarised, light settings) on 4 vCPUs (AMD EPYC), summing to 2.1 min.", "r²SCAN single point, 3 runs (spin-polarised, light settings): from 18 s (18 atoms, 64 k-points) to 70 s (36 atoms, 64 k-points) on 16 vCPUs (AMD EPYC), summing to 1.8 min.", "r²SCAN relaxation, 3 runs (9 atoms): from 9 s (6×6×6 k-mesh, 4 steps) to 19 s (6×6×6 k-mesh, spin-polarised, 2 steps) on 16 vCPUs (AMD EPYC), summing to 40 s.", "r²SCAN single point with band energies (9 atoms, 6×6×6 k-mesh, bands at 29 k-points, spin-polarised): 24 s on 16 vCPUs (AMD EPYC).", "Together these used 55 vCPU-minutes."]}}